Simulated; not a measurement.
{"formula": "TiFeCoSn", "space_group": "F-43m", "property": "orbital make-up of the electronic states", "method": {"name": "r²SCAN, with Löwdin's projections of the states", "program": "our DFT code", "known_error": "In our tests on 61 crystals, our DFT code and VASP agreed within 0.05 eV on a centre and 1 point on a share nine times in ten, but another choice of orbitals often changes a share by 10 to 60% of itself, and typically moves a centre by 0.1 eV, or by 0.3 for an early metal's d and 0.7 for a metal's p."}, "notes": ["Our DFT code projects the states on free atoms' orbitals, made orthogonal by Löwdin's method, and our own script averages over energy, so counts and shares are approximate.", "A shell's centre is the mean energy of the middle 80% of its filled states, over all its element's atoms, and its marks are the means around their 10% and 90% points. Its count includes its share of the bonds, so a formally empty shell has one too.", "Energies are from the Fermi level, and states are counted down to −12 eV, or −17 for Ti 3d, Sn 5s and Sn 5p. A shell may have gaps between its marks, so its centre is a mean and needn't be a level. Weight in a distant band can pull a mark far out, and the centre too.", "Densities of states are of both spins, and are converged to about 5%, except beside narrow peaks and in dips. Those at the Fermi level are averaged over about 0.1 eV, so beside a steep edge they take in its tail.", "The rest of the states lies in shells that aren't named, such as most elements' outer s, or in no orbital, as between the atoms. Most metals' empty p shells aren't projected on, so their neighbours' counts and shares take in part of that weight.", "These states are calculated without spin–orbit coupling, which would split Sn 5p.", "The remaining notes are on the crystal's structure and ground state.", "r²SCAN puts the magnetic metals Cr, Fe and Co too low in energy beside many of their compounds, so one that has been made can seem unstable, most of all where that element is among its competing phases.", "r²SCAN can give a metal moments that are too large, or that the real one lacks, and can choose the wrong order."], "caution": "The crystal's structure or ground state is in some doubt; see the notes after the results.", "values": {"filled_shells": {"Ti 3d": {"electrons_per_atom": 3.0, "centre_eV": -2.18, "lower_mark_eV": -4.9, "upper_mark_eV": -0.8}, "Fe 3d": {"electrons_per_atom": 7.0, "centre_eV": -1.89, "lower_mark_eV": -3.7, "upper_mark_eV": -0.7}, "Co 3d": {"electrons_per_atom": 7.9, "centre_eV": -2.34, "lower_mark_eV": -3.9, "upper_mark_eV": -1.1}, "Sn 5s": {"electrons_per_atom": 1.3, "centre_eV": -8.97, "lower_mark_eV": -10.2, "upper_mark_eV": -5.4}, "Sn 5p": {"electrons_per_atom": 3.2, "centre_eV": -4.12, "lower_mark_eV": -6.0, "upper_mark_eV": -1.7}}, "states_at_the_fermi_level_per_eV_per_atom": 0.32, "mean_states_per_eV_per_atom_in_ranges_from_the_fermi_level": {"−1.5 to 0 eV": 0.99, "−0.3 to 0 eV": 0.32, "0 to 0.3 eV": 0.35, "0 to 1.5 eV": 0.7}, "shares_at_the_fermi_level_percent": {"Fe 3d": 30, "Co 3d": 28, "Ti 3d": 22, "Sn 5p": 9, "Sn 5s": 1, "the rest": 10}, "states_at_the_fermi_level_per_eV_per_atom_of_its_element": {"Ti 3d": 0.28, "Fe 3d": 0.38, "Co 3d": 0.36, "Sn 5s": 0.008, "Sn 5p": 0.12}}, "structure": {"cell": {"a": 6.079}, "sites": [["Ti", "4a", 0, 0, 0], ["Fe", "4c", 0.25, 0.25, 0.25], ["Co", "4d", 0.75, 0.75, 0.75], ["Sn", "4b", 0.5, 0.5, 0.5]], "relaxed_in": "r²SCAN", "starting_structure": "a calculated one from the Open Quantum Materials Database"}, "ground_state": {"method": "r²SCAN", "program": "our DFT code", "energy_above_hull_meV_per_atom": 57, "magnetic_order": "antiferromagnetic"}, "notes_on_the_results": {"notes": ["Within 1.5 eV of the Fermi level the density of states, per eV and atom and averaged over about 0.1 eV, is highest (2.13) at the lower end of that range. Within 1.5 eV of the Fermi level it is lowest (0.29) at −0.10 eV.", "The remaining notes are on the crystal's structure and ground state.", "In its magnetic order, a distortion strains the crystal by up to 2.3%, which is averaged out in the structure that is given."]}, "run_times": {"this_property": ["Our DFT code, r²SCAN single point with density of states (8 atoms, 384 k-points, 2,475-point k-mesh for the density of states, spin-polarised): 55 s on 16 vCPUs (AMD EPYC)."]}}